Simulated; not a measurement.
{"formula": "Mg2PtIn", "space_group": "P6_3/mmc", "property": "electric field gradients and quadrupole couplings", "method": {"name": "r²SCAN", "program": "dft", "known_error": "In our tests on 74 crystals, 83 quadrupole couplings of various elements lay typically 10% from the measured ones, and within 25% four times in five, though small ones can be far off."}, "notes": ["The gradients are for atoms at rest. Vzz is the tensor's principal value of largest size. A coupling is the size of eQVzz/h, for the isotope's tabulated quadrupole moment Q (Stone, IAEA, INDC(NDS)-0833, 2021).", "Spin–orbit coupling is left out, which can move the gradients at and beside Pt and In. In our tests it moved some heavy elements' by next to nothing, and Bi's in Bi₂Se₃ by over half."], "caution": "Some of these results are doubtful; see the notes after them.", "structure": {"cell": {"a": 4.627, "c": 8.45}, "sites": [["Mg", "4f", "1/3", "2/3", 0.5773], ["Pt", "2c", "1/3", "2/3", 0.25], ["In", "2b", 0, 0, 0.25]], "relaxed_in": "r²SCAN", "starting_structure": "a calculated one, made by putting other elements into a structure from the Materials Project or the Crystallography Open Database and relaxing it with the learned potential PET-OMat"}, "values": {"sites": {"Mg": {"Vzz_1e21_V_per_m2": -1.02, "asymmetry": 0.0, "isotope": "25Mg", "quadrupole_coupling_size_MHz": 4.89, "highest_NQR_line_MHz": 1.47}, "Pt": {"Vzz_1e21_V_per_m2": null}, "In": {"Vzz_1e21_V_per_m2": 26.9, "asymmetry": 0.0, "Vzz_axis": "along c", "isotope": "115In", "quadrupole_coupling_size_MHz": 502, "highest_NQR_line_MHz": 83.6}}}, "ground_state": {"method": "r²SCAN", "program": "dft", "energy_above_hull_meV_per_atom": 0, "magnetic_order": "none"}, "notes_on_the_results": {"notes": ["In 10²¹ V/m², Vzz comes out as −0.34 (asymmetry 0.00) at Pt. That isn't given as a value, since it's what is left of large parts that cancel, on which our codes have disagreed.", "By Löwdin's projections, In's p orbital along the axis of Vzz holds 0.81 electrons, and the two across it 1.10 each on average. These counts move charge from anions to cations, so they compare only between sites with like neighbours, and to about 0.03 electron. They can explain a change of tens of percent in a gradient, but no smaller one.", "At Mg, a coarser mesh of k-points may change the gradient by up to a quarter, or by 0.04 × 10²¹ V/m² where it is small."]}, "run_times": {"this_property": ["r²SCAN single point with electric field gradients (8 atoms, 3,000 k-points): 19 s on 16 vCPUs (Intel Xeon).", "r²SCAN single point with electric field gradients (8 atoms, 1,568 k-points): 27 s on 4 vCPUs (Intel Xeon).", "r²SCAN single point (8 atoms, 726 k-points): 20 s on 4 vCPUs (Intel Xeon).", "Together these used 8.2 vCPU-minutes."]}}